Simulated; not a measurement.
{"formula": "Li2WF6", "space_group": "P4_2/mnm", "property": "orbital make-up of the electronic states", "method": {"name": "r²SCAN+U (U = 3 eV on W), with Löwdin's projections of the states", "program": "our DFT code", "known_error": "In our tests on eleven compounds of Cr to Ni, VASP's U, which acts on other orbitals than our DFT code's, gave the d states 1 to 9 points more of the valence edge, in one made the lowest empty state another band's, and moved the d states' centre up by up to 0.4 eV and the anion's p down by up to 0.6 in the five where those were compared, while another choice of orbitals often changes a share by 10 to 60% of itself."}, "notes": ["Our DFT code projects the states on free atoms' orbitals, made orthogonal by Löwdin's method, and our own script averages over energy, so counts and shares are approximate.", "A shell's centre is the mean energy of the middle 80% of its filled states, over all its element's atoms, and its marks are the means around their 10% and 90% points. Its count includes its share of the bonds, so a formally empty shell has one too.", "What a shell has below the lowest energy that is counted, as in the 2s bands of N, O and F, is left out, so its count can be short.", "Energies are from the valence-band top, and states are counted down to −12 eV. A shell may have gaps between its marks, so its centre is a mean and needn't be a level. Weight in a distant band can pull a mark far out, and the centre too.", "The U lowers the filled states of the shell that it acts on and raises the empty ones, so these figures depend on its size.", "The shares of the highest filled and the lowest empty state are means over any states that are degenerate with them. Those within 0.3 eV can differ, since a flatter band nearby can outweigh that state.", "The rest of the states lies in shells that aren't named, such as most elements' outer s, or in no orbital, as between the atoms. Most metals' empty p shells aren't projected on, so their neighbours' counts and shares take in part of that weight.", "These states are calculated without spin–orbit coupling, which would split W 5d.", "The remaining notes are on the crystal's structure and ground state.", "The gap in r²SCAN+U may be too narrow, but a U on Mo or W can also open a gap in a crystal that is really a metal.", "The magnetic orders were compared without spin–orbit coupling, which is strong on W, and can change which is lowest.", "r²SCAN+U can choose the wrong magnetic order, or give one to a crystal that really has none."], "caution": "The crystal's structure or ground state is in some doubt; see the notes after the results.", "structure": {"cell": {"a": 4.64, "c": 9.304}, "sites": [["Li", "4e", 0, 0, 0.3354], ["W", "2a", 0, 0, 0], ["F", "4f", 0.299, 0.299, 0], ["F", "8j", 0.3072, 0.3072, 0.335]], "relaxed_in": "r²SCAN+U (U = 3 eV on W)", "starting_structure": "a calculated one from the Alexandria database"}, "values": {"filled_shells": {"W 5d": {"electrons_per_atom": 3.3, "centre_eV": -4.06, "lower_mark_eV": -7.2, "upper_mark_eV": -0.2}, "F 2p": {"electrons_per_atom": 5.6, "centre_eV": -5.13, "lower_mark_eV": -6.9, "upper_mark_eV": -4.0}}, "shares_within_0.3_eV_of_the_valence_band_top_percent": {"W 5d": 64, "F 2p": 34, "the rest": 2}, "shares_within_0.3_eV_of_the_conduction_band_bottom_percent": {"W 5d": 78, "F 2p": 19, "the rest": 3}, "shares_of_the_highest_filled_state_percent": {"W 5d": 62, "F 2p": 36, "the rest": 2}, "shares_of_the_lowest_empty_state_percent": {"W 5d": 77, "F 2p": 18, "the rest": 5}, "other_spins_edge_below_the_valence_band_top_eV": 3.57, "other_spins_edge_above_the_conduction_band_bottom_eV": 0.98, "top_and_bottom_have_opposite_spins": false}, "ground_state": {"method": "r²SCAN+U", "program": "our DFT code", "energy_above_hull_meV_per_atom": 0, "magnetic_order": "ferromagnetic", "kind_of_order_is_decided_in_this_method": false}, "notes_on_the_results": {"notes": ["The remaining notes are on the crystal's structure and ground state.", "The lowest calculated mixture of competing phases rests on the fitted energy of W, with which that metal's compounds are usually off by 0.1 eV for each of its atoms, and seldom by over 0.3. Alloys and other metal-rich compounds of W are left out in r²SCAN+U, and one of them might lower the mixture.", "The magnetic order is undecided, since the lowest states are too close to rank with confidence.", "The gap depends on the order: in r²SCAN+U and on the same k-points, another state, with opposed spins and no net moment, has a gap that is 0.08 eV wider.", "The electrons with a U may settle in several states, and this is the lowest that a search found in this cell."]}, "run_times": {"this_property": ["Our DFT code, r²SCAN+U single point with density of states (18 atoms, 108 k-points, 864-point k-mesh for the density of states, spin-polarised): 43 s on 16 vCPUs (Intel Xeon)."]}}